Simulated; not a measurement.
{"formula": "SrAgBeF5", "space_group": "Cmcm", "property": "electric field gradients and quadrupole couplings", "method": {"name": "r²SCAN", "program": "dft", "known_error": "In our tests on 74 crystals, 83 quadrupole couplings of various elements lay typically 10% from the measured ones, and within 25% four times in five, though small ones can be far off."}, "notes": ["The gradients are for atoms at rest. Vzz is the tensor's principal value of largest size. A coupling is the size of eQVzz/h, for the isotope's tabulated quadrupole moment Q (Stone, IAEA, INDC(NDS)-0833, 2021). A site's number counts its element's sites in the structure's order.", "The remaining notes are on the crystal's structure and ground state.", "r²SCAN puts Cu's and Ag's filled d levels too high, so such a compound's gap is typically 1 to 2 eV too narrow, and can close."], "caution": "Some of these results are doubtful; see the notes after them.", "structure": {"cell": {"a": 7.207, "b": 9.312, "c": 7.346}, "sites": [["Ag", "4a", 0, 0, 0], ["Sr", "4c", 0, 0.3867, 0.25], ["Be", "4c", 0, 0.7357, 0.25], ["F", "4c", 0, 0.1304, 0.25], ["F", "8f", 0, 0.3679, 0.5837], ["F", "8g", 0.1721, 0.835, 0.25]], "relaxed_in": "r²SCAN", "starting_structure": "a calculated one from the Alexandria database"}, "values": {"sites": {"Ag": {"Vzz_1e21_V_per_m2": -13.6, "asymmetry": 0.65}, "Sr": {"Vzz_1e21_V_per_m2": 1.13, "asymmetry": 0.66, "isotope": "87Sr", "quadrupole_coupling_size_MHz": 8.35, "highest_NQR_line_MHz": 1.34}, "Be": {"Vzz_1e21_V_per_m2": 0.077, "asymmetry": 0.17, "Vzz_axis": "along c", "isotope": "9Be", "quadrupole_coupling_size_MHz": 0.098, "highest_NQR_line_MHz": 0.049}, "F1": {"Vzz_1e21_V_per_m2": 6.3, "asymmetry": 0.97}, "F2": {"Vzz_1e21_V_per_m2": 4.98, "asymmetry": 0.3}, "F3": {"Vzz_1e21_V_per_m2": 5.41, "asymmetry": 0.24}}}, "ground_state": {"method": "r²SCAN", "program": "dft", "energy_above_hull_meV_per_atom": 72, "magnetic_order": "none"}, "notes_on_the_results": {"notes": ["Where the asymmetry is near 1, Vzz's sign and axis say little.", "The remaining notes are on the crystal's structure and ground state.", "The crystal's relaxation moved far from the starting structure.", "The crystal's relaxation began in space group C2/c with 16 atoms in the primitive cell, and ended within 0.03 Å of the higher symmetry of space group Cmcm."]}, "run_times": {"this_property": ["r²SCAN single point with electric field gradients (16 atoms, 150 k-points): 10 s on 16 vCPUs (Intel Xeon)."]}}